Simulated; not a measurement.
{"formula": "CuCrO2", "space_group": "R-3m", "property": "the optical frequencies, with the atoms that move in each", "method": {"name": "lattice dynamics at Γ, starting from the crystal as relaxed in revPBE+D3", "program": "our DFT code", "run_in": "revPBE+D3", "as_run": ["Our DFT code calculated the vibrations at Γ by perturbation theory in revPBE+D3, for the relaxed crystal, in its magnetic order and averaged over that order's domains."], "in_general": "The harmonic frequencies at the zone centre of the primitive cell are calculated in the ground state's own method and magnetic order, for a metal or an insulator. They leave out the longitudinal shift, anharmonicity and the rest of the zone, so they can't show that a crystal is stable. Against 15 or more crystals' measurements, r²SCAN's and HSE06's highest frequency was typically 2 or 3% off, more if soft. Our DFT code gives the force constants, or VASP the forces on displaced atoms, from which our own scripts take them. The scripts impose the crystal's symmetry and the acoustic sum rule, and find the modes."}, "notes": ["Our DFT code calculated the vibrations at Γ by perturbation theory in revPBE+D3, for the relaxed crystal, in its magnetic order and averaged over that order's domains."], "values": {"lowest_optical_vibration_at_Γ_in_cm⁻¹": 133, "highest_vibration_at_Γ_without_the_longitudinal_shift_in_cm⁻¹": 675}, "structure": {"cell": {"a": 2.918, "c": 17.415}, "sites": [["Cu", "3a", 0, 0, 0], ["Cr", "3b", 0, 0, 0.5], ["O", "6c", 0, 0, 0.1065]], "relaxed_in": "revPBE+D3", "starting_structure": "a measured one from the Crystallography Open Database"}, "notes_on_the_results": {"notes": ["Optical vibrations at Γ in cm⁻¹, each with the element that has the largest share of its kinetic energy: 133 (×2, 57% Cu), 373 (51% Cr), 439 (×2, 100% O), 495 (×2, 67% O), 669 (100% O), 675 (78% O). In a polar crystal these are the transverse frequencies.", "Each element's frequency in cm⁻¹, if one of its atoms moved in every primitive cell, all in step, with the other atoms held, as a root mean square over sites and directions: Cu 207, Cr 318 and O 503. That leaves out the forces between an atom and its own copies, the nearest 2.9 Å away, so an atom that moved alone could be far faster. The root mean square of all the frequencies at Γ, with the three acoustic ones as zero, is 403 cm⁻¹."]}, "run_times": {"this_calculation": ["Our DFT code, revPBE+D3 DFPT Γ-point phonons with their ground state (16 atoms, 90 k-points, spin-polarised): 6.3 min on 16 vCPUs (Intel Xeon)."]}}